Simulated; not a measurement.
{"formula": "NaInSe2", "space_group": "R-3m", "property": "relaxed structure and ground state", "method": {"name": "r²SCANh", "program": "dft", "in_general": "The crystal is relaxed with density functional theory in a plane-wave PAW code, using r²SCANh, a hybrid of r²SCAN with a tenth of exact exchange, with spin. DFT starts from a learned potential's guess (PET-MAD or PET-OMat) where that lies near the starting structure, and from the starting structure too where the guess goes far. A few collinear magnetic orders are tried wherever a moment survives, and the relaxation keeps the starting symmetry unless such an order lowers it. All this is at 0 K, for perfectly ordered crystals, without zero-point energy, spin–orbit coupling, a Hubbard U or long-range dispersion forces. Here r²SCAN relaxes each crystal first and searches its magnetic orders. r²SCANh then relaxes it again on a coarser k-mesh, and its energy is corrected to the usual mesh by the change that r²SCAN shows between the two. That leaves an error of about 2 meV per atom in an insulator, and up to 20 in a metal. Where both functionals give a crystal no moments and a gap of over 0.15 eV, and r²SCAN shows that the coarser mesh displaces its structure, that is corrected in the same way."}, "structure": {"cell": {"a": 3.989, "c": 20.852}, "sites": [["Na", "3a", 0, 0, 0], ["In", "3b", 0, 0, 0.5], ["Se", "6c", 0, 0, 0.2403]], "relaxed_in": "r²SCANh", "starting_structure": "a measured one from the Crystallography Open Database", "before_relaxation": {"space_group": "R-3m", "cell": {"a": 3.972, "c": 20.89}, "sites": [["Na", "3a", 0, 0, 0], ["In", "3b", 0, 0, 0.5], ["Se", "6c", 0, 0, 0.24]]}}, "values": {"volume_Å3_per_atom": 23.94, "density_g_per_cm3": 5.13, "formation_energy_eV_per_atom": -1.04, "band_gap_eV": 2.02, "least_direct_gap_eV": 2.29, "magnetic_order": "none"}, "measured": ["Measured at an unlisted temperature: a = 3.972 Å and c = 20.890 Å (Hoppe et al., Zeitschrift für anorganische und allgemeine Chemie 309, 49, 1961; COD 1537426). The relaxed volume is 0.7% larger. In the measured cell, the relaxed fractional coordinates put every atom within 0.01 Å of its measured place."], "notes_on_the_results": {"notes": ["Relaxed NaInSe₂: space group R-3m, 4 atoms in the primitive cell, 23.94 Å³ per atom, 5.13 g/cm³", "Neighbours: Na has 6 Se at 3.01 Å [NaSe₆ octahedron, angles 83 to 97°]. In has 6 Se at 2.77 Å [InSe₆ octahedron]. Se has 3 In at 2.77 Å and 3 Na at 3.01 Å. The shortest Na–Na distance is 3.99 Å and In–In 3.99 Å.", "Formation energy: −1.040 eV per atom, from bcc Na (space group Im-3m), tetragonal In (space group I4/mmm) and trigonal Se (space group P3_121).", "Magnetism: no moments.", "r²SCAN had relaxed the crystal to 24.08 Å³ per atom.", "Band gap (r²SCANh): 2.02 eV, indirect, from a point near k = (0, 0.13, 1.04) to the zone-boundary point k = (0, 0.5, 1). The least direct gap is 2.29 eV, at the zone-boundary point k = (0, 0.5, 1). On this structure r²SCAN's gap is 1.52 eV, and its least direct gap is 1.76 eV. Here k is in the reciprocal axes of the conventional cell."]}, "run_times": {"this_calculation": ["r²SCAN single point, 4 runs (4 atoms): from 2 s (50 k-points) to 5 s (108 k-points, spin-polarised) on 4 vCPUs (Intel Xeon), summing to 15 s.", "r²SCAN relaxation (4 atoms, 108 k-points, 5 steps): 9 s on 4 vCPUs (Intel Xeon).", "r²SCANh relaxation (4 atoms, 50 k-points, 4 steps): 21 s on 16 vCPUs (AMD EPYC).", "r²SCAN single point with band energies, 3 runs (4 atoms, 108 k-points): from 4 s (bands at 81 k-points) to 5 s (bands at 31 k-points) on 4 vCPUs (Intel Xeon), summing to 14 s.", "r²SCANh single point with band energies (4 atoms, 108 k-points, bands at 1 k-point): 9 s on 16 vCPUs (AMD EPYC).", "Together these used 11 vCPU-minutes."]}}